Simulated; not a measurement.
{"formula": "V3Pd5", "space_group": "Cmmm", "property": "relaxed structure and formation energy", "method": {"name": "r²SCAN", "program": "dft", "known_error": "On magnetic metals in our tests, it missed measured formation enthalpies by 0.08 eV per atom and volumes by 2% on average. Its competing phases and elements may have used any of our builds. Put on one zero, their energies agreed within 0.13 meV per atom in nine of ten, but about one magnetic run in fifty ended in another state."}, "notes": ["A learned potential took the relaxation's first steps, and DFT finished it. No distortion of lower symmetry was looked for, except any that an order of spins or orbitals brings, so the crystal may be unstable against one.", "The hull is built from a list of measured and predicted phases of these elements, in the same method. Most of those were relaxed by a learned potential and then loosely by DFT, which in a few left the potential's cell as it was.", "In our tests the cohesive energies of 22 transition metals missed by 0.4 eV per atom on average, and a compound carries its elements' errors in proportion.", "The states at the Fermi level are averaged over about 0.1 eV.", "A label such as V1 counts that element's sites, in the structure's order.", "The formation energy is relative to bcc V and fcc Pd (ferromagnetic in r²SCAN, unlike the real metal; the moments lower that metal by about 10 meV per Pd atom).", "Our list of phases has no other structure of this formula, so none was compared.", "r²SCAN can give a metal moments that are too large, or that the real one lacks, and can choose the wrong order.", "r²SCAN's large moments on V made several metals' volumes over 5% too large in our tests."], "values": {"formation_energy_eV_per_atom": -0.249, "energy_above_hull_meV_per_atom": 51, "cohesive_energy_eV_per_atom": 4.56, "band_gap_eV": 0.0, "states_at_fermi_level_per_eV_per_atom": 0.99, "unenhanced_sommerfeld_coefficient_mJ_per_K2_per_mol_of_atoms": 2.33, "density_g_per_cm3": 9.71, "volume_Å3_per_atom": 14.64, "magnetic_order": "antiferromagnetic", "kind_of_order_is_decided_in_this_method": true, "net_moment_μB_per_formula_unit": 0.0, "dimensions_of_bonding": 3, "is_polar": false, "nearest_neighbours_Å": {"V–Pd": 2.65}, "neighbours": {"V1": "8 Pd (4 at 2.65 and 4 at 2.76 Å) and 4 V at 2.82 Å [cuboctahedron]", "V2": "10 Pd at 2.69 to 2.77 Å and 2 V at 2.82 Å [cuboctahedron]", "Pd1": "4 V at 2.69 Å and 8 Pd (4 at 2.76 and 4 at 2.81 Å) [cuboctahedron]", "Pd2": "6 V (4 at 2.73 and 2 at 2.76 Å) and 6 Pd at 2.76 Å [cuboctahedron]", "Pd3": "6 V (2 at 2.65, 2 at 2.75 and 2 at 2.77 Å) and 6 Pd (4 at 2.76 and 2 at 2.81 Å) [cuboctahedron]"}, "lowest_mixture_of_other_formulas": [{"formula": "VPd2", "space_group": "Immm", "share_of_atoms": 0.844, "formation_energy_eV_per_atom": -0.314, "structure_is_from": "the Materials Project"}, {"formula": "V3Pd2", "space_group": "I4/mmm", "share_of_atoms": 0.156, "formation_energy_eV_per_atom": -0.228, "structure_is_from": "OQMD"}], "energy_above_that_mixture_meV_per_atom": 51}, "structure": {"cell": {"a": 7.874, "b": 7.723, "c": 3.852}, "sites": [["V", "2a", 0, 0, 0], ["V", "4h", 0.2616, 0, 0.5], ["Pd", "2b", 0.5, 0, 0], ["Pd", "4e", 0.25, 0.25, 0], ["Pd", "4j", 0, 0.2357, 0.5]], "relaxed_in": "r²SCAN", "before_relaxation": {"source": "a guess, made by putting other elements into another crystal's structure, and relaxing or resizing it with learned potentials", "space_group": "Cmmm", "cell": {"a": 7.782, "b": 7.832, "c": 3.804}, "sites": [["V", "2a", 0, 0, 0], ["V", "4h", 0.2522, 0, 0.5], ["Pd", "2b", 0.5, 0, 0], ["Pd", "4e", 0.25, 0.25, 0], ["Pd", "4j", 0, 0.2373, 0.5]]}}, "notes_on_the_results": {"notes": ["The relaxed crystal is itself among the listed phases, one built by analogy with a form of Mn₃Pd₅."]}, "run_times": {"relaxation_and_ground_state": ["The learned potential PET-OMat, first guess at the structure, which DFT may not use (8 atoms): 7 s on 4 vCPUs (Intel Xeon).", "r²SCAN single point, 8 runs (8 atoms): from 5 s (350 k-points, light settings) to 17 s (384 k-points, spin-polarised, light settings) on 4 vCPUs (AMD EPYC), summing to 95 s.", "r²SCAN single point, 13 runs (spin-polarised): from 6 s (16 atoms, 180 k-points, light settings) to 54 s (16 atoms, 405 k-points) on 16 vCPUs, summing to 4.3 min.", "r²SCAN relaxation (8 atoms, 320 k-points, spin-polarised, 9 steps): 2.3 min on 16 vCPUs (Intel Xeon).", "r²SCAN relaxation, 3 runs (spin-polarised, 6 steps): from 24 s to 76 s (both of those: 16 atoms, 192 k-points) on 16 vCPUs, summing to 2.4 min.", "r²SCAN single point with band energies (16 atoms, 405 k-points, bands at 242 k-points, spin-polarised): 1.7 min on 16 vCPUs (Intel Xeon).", "Together these used 3.0 vCPU-hours."]}}